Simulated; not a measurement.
{"material": "amorphous SiO₂/largely crystalline HfO₂ with an oxide layer of 75% V and 25% Nb", "family": "dipole layers between amorphous silica and largely crystalline hafnia", "design": {"dopant": "V", "codopant": "Nb", "share": 25}, "added_cations_1e14_per_cm2": {"Nb": 1.81, "V": 5.44}, "method": "Learned potentials made this structure. NEP89 quenched the two films, and PET-MAD relaxed them, and then, with every mass set to 25 u, melted the middle of the stack at 5000 K, held it at 3200 K for 4.5 ps, cooled it to 1400 K in 9 ps and then to 100 K, and relaxed it. r²SCAN at 500 eV (PAW, Γ point, dipole correction) then relaxed it for up to 12 steps, towards 0.12 eV/Å. Atoms tagged 0 stayed where the potentials put them, and those tagged 2 moved as one body. The undoped stacks' and crystalline oxides' values were calculated beforehand in the DFT code, with the same PAW files. A threshold shift is the vacuum step of a blank, which is the same stack with a layer of HfO₂, less this stack's.", "check_against_measurements": "This method missed its check: for six elements, differences between mean shifts were 0.32 V off, where 0.25 was allowed and predicting no change gives 0.44. That supports a large change's direction, and not its size. The other quantities are unchecked. No measured shift was compared for Nb. No measured shift was compared for V.", "limits": "There is no silicon channel, gate metal or fixed charge, and the layer was put at the interface by hand. The potentials have no explicit long-range electrostatics. PET-MAD's energies favour large dipoles more than r²SCAN's do, so it probably exaggerates differences between layers. The slab's free faces can set its gap. The melt's height is fixed by an assumed volume for each oxide, which the added thickness mostly repeats.", "note": "This is one small glass. Its step scatters from glass to glass by 0.6 to 1.2 V, depending on the layer, so only the mean of many is a prediction. A state's shares are as the DFT code divides it among the atoms, and another division would give other shares.", "zero_of_the_shifts": "The blank only adds HfO₂ to HfO₂, which should shift nothing, yet its vacuum step lies 0.26 ± 0.05 V from that of the stack with no layer, for an unknown cause. So the zero of these shifts is unsure by about that much, and those from the blank were mostly more negative than the measured ones.", "threshold_shift_of_all_cells_V": {"mean": -0.271, "standard_error": 0.072, "cells": 125, "mean_from_the_stack_with_no_layer": -0.012}, "r2SCAN": {"vacuum_step_hafnia_less_silica_eV": -1.1, "slab_gap_eV": 1.658, "highest_filled_state_shares": {"O": 0.93, "Si": 0.0, "Hf": 0.06, "V": 0.01, "Nb": 0.0}, "lowest_empty_state_shares": {"O": 0.23, "Si": 0.0, "Hf": 0.03, "V": 0.74, "Nb": 0.0}, "threshold_shift_V": 0.326, "largest_force_left_eV_per_angstrom": 0.505, "dopants": {"Nb": {"effective_coordination_number": 3.59, "oxygen_bond_angstrom": 1.843, "share_of_its_oxygens_on_Si": 0.38, "share_of_its_oxygens_on_Hf": 0.38}, "V": {"effective_coordination_number": 4.18, "oxygen_bond_angstrom": 1.753, "share_of_its_oxygens_on_Si": 0.08, "share_of_its_oxygens_on_Hf": 0.72}}, "Si_O_Si_bridges": 45, "oxygens_on_one_Si": 6, "O_O_bonds": 0}, "structure_from_the_learned_potentials": {"cell_angstrom": [10.5, 10.5, 30.0], "elements": "O O O O O O Si O O O O Si O Si O O O O O O Si Si O O O Si O O Si Si O O Si O O O Si Si O O O Si O Si O Si O O O O O Si Si Si O O Si Si O Si O Si O Si O O O Si O O O Si O O O Hf O O O Hf Hf Hf O O O Hf Hf O O O O O O O O O O O Hf O O Hf O Hf O Hf O O Hf Hf O O Hf O O Hf Hf Hf O O O O O Hf Hf Hf O O O O O O Hf O O O Hf Hf O O Hf Hf O O O O V O O O V Nb O O O O Nb O O O V V O O O V V O O O O O", "tags": "1000110101101101010001000110101111010011010010111001100011011011001000101211222212112122121222211111122121122121211221122221211112122112111222121111111111111111111111111111", "positions_angstrom": [[0.339, 5.917, 12.551], [0.661, 9.747, 8.223], [6.392, 0.08, 5.958], [7.056, 6.276, 7.848], [9.13, 1.27, 12.282], [6.53, 4.508, 9.72], [3.548, 4.322, 8.47], [1.041, 0.699, 13.188], [1.014, 5.761, 5.6], [3.281, 9.828, 12.711], [4.964, 7.813, 9.765], [2.032, 4.522, 5.899], [3.413, 6.652, 11.666], [6.151, 8.902, 9.848], [0.21, 8.219, 6.105], [8.761, 2.195, 9.62], [8.786, 9.761, 6.948], [3.602, 5.597, 9.428], [6.623, 9.384, 8.372], [3.448, 2.837, 9.117], [7.683, 5.137, 8.779], [3.574, 7.068, 10.087], [4.848, 4.446, 7.501], [6.923, 8.059, 6.023], [3.56, 4.6, 5.247], [10.3, 6.282, 9.565], [4.977, 4.463, 11.868], [0.083, 6.417, 8.012], [1.855, 9.633, 9.352], [8.781, 2.547, 7.972], [7.354, 8.176, 10.657], [2.29, 4.213, 12.012], [1.674, 9.942, 12.382], [4.664, 1.741, 12.408], [0.452, 0.403, 5.845], [10.166, 3.479, 11.562], [10.4, 6.648, 6.402], [6.131, 1.59, 6.526], [0.865, 5.191, 10.086], [8.897, 7.702, 12.699], [1.228, 3.154, 5.45], [0.781, 4.644, 11.61], [7.602, 1.926, 7.085], [0.953, 1.858, 6.411], [10.425, 7.578, 10.539], [5.069, 4.354, 5.894], [8.786, 5.765, 9.781], [2.446, 8.104, 9.505], [7.464, 3.203, 11.73], [2.431, 1.623, 7.021], [10.278, 2.245, 7.465], [10.053, 1.22, 13.656], [8.876, 2.526, 11.248], [3.51, 1.493, 8.213], [5.62, 2.829, 5.574], [5.017, 1.381, 7.679], [7.443, 7.382, 12.064], [6.512, 4.468, 11.356], [8.871, 6.285, 5.915], [3.587, 5.152, 12.356], [1.357, 10.142, 10.802], [7.275, 6.494, 6.256], [7.2, 5.804, 11.932], [10.414, 7.454, 12.18], [2.263, 4.556, 7.511], [8.531, 4.134, 7.841], [5.682, 10.135, 10.819], [10.399, 9.663, 6.778], [6.222, 5.468, 5.502], [3.064, 0.186, 9.022], [0.925, 8.551, 12.802], [7.186, 9.444, 6.837], [5.205, 9.418, 20.066], [3.995, 10.215, 24.74], [6.973, 5.864, 14.845], [0.606, 0.067, 19.466], [9.232, 2.568, 22.739], [7.492, 7.775, 24.695], [7.498, 10.217, 24.743], [5.743, 3.816, 24.323], [6.103, 3.216, 20.514], [7.494, 1.157, 23.218], [0.555, 4.029, 21.104], [7.504, 1.484, 21.067], [3.993, 2.522, 24.69], [3.738, 8.525, 16.864], [3.998, 6.402, 23.217], [9.245, 0.038, 22.929], [2.114, 10.009, 16.12], [3.992, 4.965, 24.748], [10.472, 9.742, 17.714], [2.238, 2.562, 22.738], [0.498, 4.962, 24.753], [9.24, 7.816, 22.737], [5.747, 0.039, 22.926], [7.796, 9.115, 19.741], [2.511, 9.559, 19.854], [0.833, 1.816, 16.776], [2.281, 2.714, 20.619], [7.874, 4.188, 20.836], [7.333, 8.516, 15.578], [5.747, 9.067, 24.315], [5.74, 2.565, 22.735], [3.764, 5.366, 19.189], [7.493, 4.966, 24.752], [9.218, 2.705, 20.58], [4.416, 7.426, 18.402], [0.488, 2.52, 24.693], [9.242, 3.816, 24.327], [6.125, 7.452, 19.716], [5.746, 5.286, 22.933], [4.043, 3.752, 20.55], [7.495, 6.405, 23.223], [3.904, 6.682, 20.905], [7.28, 6.83, 18.316], [2.248, 9.064, 24.316], [0.498, 6.399, 23.22], [7.39, 0.591, 19.093], [2.014, 4.135, 19.117], [2.254, 7.811, 22.731], [7.487, 2.523, 24.696], [4.002, 7.772, 24.688], [9.246, 5.29, 22.94], [2.136, 7.793, 20.652], [3.994, 1.153, 23.215], [10.275, 3.454, 16.147], [0.476, 6.559, 21.147], [3.649, 1.136, 21.085], [0.563, 1.434, 21.054], [0.503, 7.77, 24.687], [9.332, 1.079, 19.23], [2.246, 5.284, 22.93], [9.246, 9.068, 24.32], [7.425, 2.82, 18.887], [7.449, 6.789, 21.111], [0.496, 10.211, 24.746], [9.135, 7.722, 20.536], [7.993, 4.92, 18.554], [5.444, 1.423, 19.382], [2.243, 0.036, 22.927], [0.494, 1.152, 23.22], [2.244, 3.815, 24.323], [9.592, 6.202, 19.213], [5.747, 7.814, 22.731], [6.514, 0.249, 13.957], [3.575, 5.317, 13.971], [2.427, 1.141, 17.075], [9.666, 0.174, 14.871], [5.841, 5.071, 19.399], [2.192, 1.438, 18.936], [4.177, 0.151, 19.661], [5.058, 0.111, 12.572], [8.666, 4.385, 16.759], [2.311, 7.237, 16.339], [9.96, 3.873, 18.935], [0.206, 9.011, 20.597], [2.906, 5.594, 15.75], [1.877, 6.463, 19.16], [4.717, 7.169, 15.587], [3.451, 2.088, 16.36], [0.262, 9.722, 16.007], [6.278, 7.267, 14.806], [7.148, 0.365, 17.033], [1.26, 4.694, 15.83], [0.027, 8.242, 15.566], [6.618, 10.103, 15.585], [0.567, 5.116, 19.735], [10.026, 2.682, 14.369], [3.847, 10.359, 17.912], [6.258, 7.901, 13.1], [5.002, 9.726, 15.745], [3.831, 4.924, 17.168]]}, "structure_after_r2SCAN": {"cell_angstrom": [10.5, 10.5, 30.0], "elements": "O O O O O O Si O O O O Si O Si O O O O O O Si Si O O O Si O O Si Si O O Si O O O Si Si O O O Si O Si O Si O O O O O Si Si Si O O Si Si O Si O Si O Si O O O Si O O O Si O O O Hf O O O Hf Hf Hf O O O Hf Hf O O O O O O O O O O O Hf O O Hf O Hf O Hf O O Hf Hf O O Hf O O Hf Hf Hf O O O O O Hf Hf Hf O O O O O O Hf O O O Hf Hf O O Hf Hf O O O O V O O O V Nb O O O O Nb O O O V V O O O V V O O O O O", "tags": "1000110101101101010001000110101111010011010010111001100011011011001000101211222212112122121222211111122121122121211221122221211112122112111222121111111111111111111111111111", "positions_angstrom": [[0.42, 5.832, 12.52], [0.661, 9.747, 8.223], [6.392, 0.08, 5.958], [7.056, 6.276, 7.848], [9.071, 1.175, 12.15], [6.528, 4.466, 9.679], [3.548, 4.322, 8.47], [0.962, 0.651, 13.126], [1.014, 5.761, 5.6], [3.19, 9.706, 12.586], [5.0, 7.784, 9.781], [2.032, 4.522, 5.899], [3.411, 6.589, 11.633], [6.157, 8.911, 9.85], [0.21, 8.219, 6.105], [8.741, 2.187, 9.598], [8.786, 9.761, 6.948], [3.598, 5.607, 9.404], [6.623, 9.384, 8.372], [3.448, 2.837, 9.117], [7.683, 5.137, 8.779], [3.592, 7.071, 10.073], [4.848, 4.446, 7.501], [6.923, 8.059, 6.023], [3.56, 4.6, 5.247], [10.297, 6.225, 9.55], [4.952, 4.345, 11.792], [0.083, 6.417, 8.012], [1.857, 9.629, 9.337], [8.781, 2.547, 7.972], [7.418, 8.193, 10.575], [2.297, 4.093, 11.863], [1.602, 9.891, 12.327], [4.509, 1.628, 12.483], [0.452, 0.403, 5.845], [10.157, 3.402, 11.588], [10.4, 6.648, 6.402], [6.131, 1.59, 6.526], [0.812, 5.072, 10.023], [8.911, 7.563, 12.633], [1.228, 3.154, 5.45], [0.78, 4.547, 11.551], [7.602, 1.926, 7.085], [0.953, 1.858, 6.411], [10.494, 7.498, 10.529], [5.069, 4.354, 5.894], [8.771, 5.758, 9.798], [2.476, 8.112, 9.489], [7.479, 3.223, 11.72], [2.431, 1.623, 7.021], [10.278, 2.245, 7.465], [9.933, 1.082, 13.545], [8.851, 2.491, 11.216], [3.51, 1.493, 8.213], [5.62, 2.829, 5.574], [5.017, 1.381, 7.679], [7.454, 7.385, 11.971], [6.491, 4.44, 11.31], [8.871, 6.285, 5.915], [3.566, 5.051, 12.229], [1.267, 10.1, 10.758], [7.275, 6.494, 6.256], [7.056, 5.839, 11.858], [10.439, 7.359, 12.16], [2.263, 4.556, 7.511], [8.531, 4.134, 7.841], [5.637, 10.103, 10.838], [10.399, 9.663, 6.778], [6.222, 5.468, 5.502], [3.064, 0.186, 9.022], [0.877, 8.501, 12.804], [7.186, 9.444, 6.837], [5.145, 9.864, 19.209], [3.718, 10.419, 24.154], [7.099, 6.062, 14.674], [0.371, 0.289, 18.795], [8.955, 2.772, 22.153], [7.215, 7.979, 24.109], [7.22, 10.421, 24.157], [5.466, 4.02, 23.737], [5.828, 3.434, 20.022], [7.217, 1.361, 22.632], [0.264, 4.254, 20.54], [7.152, 1.652, 20.532], [3.716, 2.726, 24.104], [3.588, 8.646, 16.249], [3.721, 6.606, 22.631], [8.968, 0.242, 22.343], [1.78, 9.894, 15.732], [3.715, 5.169, 24.162], [10.091, 9.489, 17.371], [1.961, 2.766, 22.151], [0.221, 5.166, 24.166], [8.963, 8.02, 22.151], [5.47, 0.243, 22.339], [7.564, 9.237, 19.152], [2.319, 9.744, 19.157], [0.447, 1.532, 16.794], [2.032, 2.911, 20.06], [7.632, 4.376, 20.269], [7.26, 8.805, 15.485], [5.47, 9.271, 23.729], [5.463, 2.769, 22.148], [3.549, 5.558, 18.752], [7.216, 5.171, 24.166], [8.93, 2.846, 19.971], [4.173, 7.675, 17.909], [0.211, 2.724, 24.107], [8.965, 4.021, 23.741], [5.94, 7.804, 19.122], [5.469, 5.49, 22.347], [3.767, 3.984, 20.123], [7.218, 6.609, 22.636], [3.63, 6.914, 20.38], [6.953, 6.978, 17.714], [1.971, 9.268, 23.729], [0.221, 6.603, 22.634], [7.012, 0.748, 18.639], [1.768, 4.327, 18.606], [1.977, 8.015, 22.144], [7.21, 2.728, 24.109], [3.725, 7.977, 24.102], [8.969, 5.494, 22.354], [1.883, 8.056, 20.053], [3.717, 1.357, 22.629], [9.936, 3.392, 16.134], [0.222, 6.761, 20.553], [3.43, 1.309, 20.516], [0.323, 1.648, 20.406], [0.226, 7.974, 24.101], [8.997, 1.11, 18.743], [1.969, 5.488, 22.344], [8.968, 9.272, 23.734], [7.232, 2.929, 18.425], [7.206, 6.996, 20.494], [0.219, 10.415, 24.16], [8.932, 7.914, 19.965], [7.662, 5.078, 18.037], [5.068, 1.842, 18.719], [1.966, 0.24, 22.34], [0.216, 1.356, 22.634], [1.967, 4.02, 23.737], [9.315, 6.302, 18.662], [5.47, 8.018, 22.144], [6.738, 0.457, 13.651], [3.48, 5.194, 13.839], [2.156, 1.11, 16.484], [9.476, -0.115, 14.577], [5.584, 5.144, 18.831], [2.213, 1.608, 18.4], [3.909, 0.542, 18.968], [4.968, 0.011, 12.61], [8.291, 4.395, 16.294], [2.221, 7.282, 15.745], [9.756, 3.918, 18.328], [0.001, 9.236, 20.024], [2.53, 5.499, 15.432], [1.619, 6.656, 18.609], [4.772, 7.313, 15.278], [2.718, 2.181, 15.461], [-0.043, 9.369, 15.703], [6.37, 7.448, 14.682], [6.763, 0.735, 16.601], [0.884, 4.649, 15.677], [-0.316, 7.869, 15.325], [6.486, 10.331, 15.188], [0.325, 5.342, 19.196], [9.823, 2.45, 14.399], [3.681, 10.633, 17.148], [6.327, 8.058, 12.977], [4.817, 9.927, 14.883], [3.601, 4.994, 16.788]]}, "run_times": ["melt and quench of 2 cells with the learned potential PET-MAD, 64 runs (172 atoms): 3,737 to 7,446 s each on 4 vCPUs (AMD EPYC, Intel Xeon).", "r²SCAN relaxation, 128 runs (172 atoms): 113 to 1,363 s each on 16 vCPUs (AMD EPYC, Intel Xeon).", "HSE06 single point, 4 runs (172 atoms): 660 to 1,230 s each on 16 vCPUs (AMD EPYC, Intel Xeon)."]}